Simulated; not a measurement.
{"formula": "TlYMo2O8", "space_group": "P-3m1", "property": "lattice thermal conductivity", "of": {"temperature_K": 300}, "method": {"name": "harmonic phonons by finite displacements in r²SCAN", "program": "Our DFT code for the forces and phonopy 4.13 for the interpolation, with our own scripts for the force constants and sums", "known_error": "In our tests of r²SCAN, 11 of 136 crystals with a measured structure had an imaginary mode, and in 7 crystals whose lowest mode was at 20i to 73i cm⁻¹, VASP's lay within 9 cm⁻¹ of it."}, "notes": ["The vibrations are calculated without spin–orbit coupling, which can shift them with such heavy atoms.", "The remaining notes are on the crystal's structure and ground state.", "In a wide-gap oxide of Ti, V, Nb, Ta, Mo or W, the gap in r²SCAN is typically 0 to 15% below the measured edge of absorption, by our tests."], "caution": "Some of these results are doubtful; see the notes after them.", "structure": {"cell": {"a": 5.976, "c": 7.553}, "sites": [["Tl", "1a", 0, 0, 0], ["Y", "1b", 0, 0, 0.5], ["Mo", "2d", "1/3", "2/3", 0.2399], ["O", "2d", "1/3", "2/3", 1.0122], ["O", "6i", 0.1705, 0.8295, 0.3167]], "relaxed_in": "r²SCAN", "starting_structure": "a calculated one from the Open Quantum Materials Database"}, "values": {"conductivity_W_per_m_K": null}, "ground_state": {"method": "r²SCAN", "program": "our DFT code", "energy_above_hull_meV_per_atom": 20, "magnetic_order": "none"}, "notes_on_the_results": {"notes": ["No conductivity was calculated, since the Boltzmann equation needs every phonon to be real.", "There are imaginary modes at 2 of the 4 wavevectors that were calculated. The lowest calculated mode is 18i cm⁻¹ at A. It has 71% of its kinetic energy on Tl and 24% on O, and moves the atoms mostly perpendicular to c. Tl moves furthest. So the crystal would probably distort at 0 K, unless zero-point motion prevents it. Heat can make such a structure stable, which harmonic phonons can't show.", "The remaining notes are on the crystal's structure and ground state.", "The crystal lies 20 meV per atom above another structure of this formula, one built by analogy with a form of TlNdMo₂O₈, in space group P4/nnc."]}, "run_times": {"this_property": ["Our DFT code, r²SCAN single point, 13 runs (12 atoms, 4×4×4 k-mesh): 7 to 26 s each on 4 vCPUs (Intel Xeon), summing to 4.0 min.", "Our DFT code, r²SCAN single point, 29 runs (24 atoms, 32 k-points): 6 to 34 s each on 16 vCPUs, summing to 6.8 min.", "Our DFT code, r²SCAN DFPT permittivity and Born charges with their ground state (12 atoms, 36 k-points, further k-points of its own for the field's response): 20 s on 4 vCPUs (Intel Xeon).", "phonopy, phonon spectrum and thermal properties from given force constants (12 atoms): 4 s on 4 vCPUs (AMD EPYC).", "phonopy, phonon density of states from given force constants (12 atoms): 4 s on 4 vCPUs (AMD EPYC).", "Together these used 2.1 vCPU-hours."]}}